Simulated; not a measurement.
{"formula": "TaIrPd", "space_group": "Cmcm", "property": "orbital make-up of the electronic states", "method": {"name": "r²SCAN, with Löwdin's projections of the states", "program": "our DFT code", "known_error": "In our tests on 61 crystals, our DFT code and VASP agreed within 0.05 eV on a centre and 1 point on a share nine times in ten, but another choice of orbitals often changes a share by 10 to 60% of itself, and typically moves a centre by 0.1 eV, or by 0.3 for an early metal's d and 0.7 for a metal's p."}, "notes": ["Our DFT code projects the states on free atoms' orbitals, made orthogonal by Löwdin's method, and our own script averages over energy, so counts and shares are approximate.", "A shell's centre is the mean energy of the middle 80% of its filled states, over all its element's atoms, and its marks are the means around their 10% and 90% points. Its count includes its share of the bonds, so a formally empty shell has one too.", "Energies are from the Fermi level, and states are counted down to −12 eV, or −17 for Ta 5d. A shell may have gaps between its marks, so its centre is a mean and needn't be a level. Weight in a distant band can pull a mark far out, and the centre too.", "Densities of states are of both spins, and are converged to about 5%, except beside narrow peaks and in dips. Those at the Fermi level are averaged over about 0.1 eV, so beside a steep edge they take in its tail.", "The rest of the states lies in shells that aren't named, such as most elements' outer s, or in no orbital, as between the atoms. Most metals' empty p shells aren't projected on, so their neighbours' counts and shares take in part of that weight.", "These states are calculated without spin–orbit coupling, which would split Ir 5d and Ta 5d."], "caution": "The crystal's structure or ground state is in some doubt; see the notes after the results.", "structure": {"cell": {"a": 2.991, "b": 14.124, "c": 4.403}, "sites": [["Ta", "4c", 0, 0.1027, 0.25], ["Ir", "4c", 0, 0.4384, 0.25], ["Pd", "4c", 0, 0.7679, 0.25]], "relaxed_in": "r²SCAN", "starting_structure": "a calculated one from the Alexandria database"}, "values": {"filled_shells": {"Ta 5d": {"electrons_per_atom": 3.8, "centre_eV": -3.35, "lower_mark_eV": -6.0, "upper_mark_eV": -0.8}, "Ir 5d": {"electrons_per_atom": 7.9, "centre_eV": -3.53, "lower_mark_eV": -5.8, "upper_mark_eV": -1.2}, "Pd 4d": {"electrons_per_atom": 9.2, "centre_eV": -3.4, "lower_mark_eV": -5.4, "upper_mark_eV": -1.4}}, "states_at_the_fermi_level_per_eV_per_atom": 0.32, "mean_states_per_eV_per_atom_in_ranges_from_the_fermi_level": {"−1.5 to 0 eV": 0.79, "−0.3 to 0 eV": 0.37, "0 to 0.3 eV": 0.37, "0 to 1.5 eV": 0.6}, "shares_at_the_fermi_level_percent": {"Ta 5d": 45, "Ir 5d": 23, "Pd 4d": 8, "the rest": 24}, "states_at_the_fermi_level_per_eV_per_atom_of_its_element": {"Ta 5d": 0.43, "Ir 5d": 0.22, "Pd 4d": 0.079}}, "ground_state": {"method": "r²SCAN", "program": "our DFT code", "energy_above_hull_meV_per_atom": 22, "magnetic_order": "none"}, "notes_on_the_results": {"notes": ["Within 1.5 eV of the Fermi level the density of states, per eV and atom and averaged over about 0.1 eV, is highest (1.42) at −1.25 eV. Within 1.5 eV of the Fermi level it is lowest (0.32) at the Fermi level.", "The remaining notes are on the crystal's structure and ground state.", "The crystal's relaxation moved far from the starting structure."]}, "run_times": {"this_property": ["Our DFT code, r²SCAN single point with density of states (6 atoms, 1,152 k-points, 7,260-point k-mesh for the density of states): 29 s on 16 vCPUs (AMD EPYC)."]}}